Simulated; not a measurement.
{"formula": "NaBiIn2Br6", "space_group": "P2_1/c", "property": "relaxed structure and formation energy", "method": {"name": "r²SCAN+rVV10", "program": "dft"}, "notes": ["A learned potential took the relaxation's first steps, and DFT finished it. No distortion of lower symmetry was looked for, except any that an order of spins or orbitals brings, so the crystal may be unstable against one.", "The values with spin–orbit coupling rest on a further run, with no atom moved. All the others leave it out. In our tests on four compounds of Pb, formation energies lay 0.12 eV per atom below measured enthalpies on average without the coupling, and 0.03 below with it.", "The hull is built from a list of measured and predicted phases of these elements, in the same method. Most of those were relaxed by a learned potential and then loosely by DFT, which in a few left the potential's cell as it was.", "Without spin–orbit coupling, which lowers free atoms of Tl, Pb, Bi and Po, the cohesive energy is too high.", "A label such as Br1 counts that element's sites, in the structure's order.", "The formation energy is relative to bcc Na, rhombohedral Bi, fcc In and solid Br₂.", "Our list of phases has no other structure of this formula, so none was compared.", "Without spin–orbit coupling, the gap in r²SCAN+rVV10 of a compound of Pb, Bi or Po can be far wider than the real one, as it is in PbTe and Bi₂Te₃.", "With spin–orbit coupling a gap in r²SCAN+rVV10 is usually too narrow, so it needn't be nearer the real one than the gap without."], "structure": {"cell": {"a": 7.189, "b": 8.224, "c": 12.892, "beta": 122.35}, "sites": [["Na", "2a", 0, 0, 0], ["Bi", "2d", 0.5, 0, 0.5], ["In", "4e", 0.2054, 0.0974, 0.7488], ["Br", "4e", 0.1158, 0.1765, 0.4503], ["Br", "4e", 0.2835, 0.6908, 0.4452], ["Br", "4e", 0.3754, 0.0318, 0.2495]], "relaxed_in": "r²SCAN+rVV10", "before_relaxation": {"source": "a calculated one from the Alexandria database", "space_group": "P2_1/c", "cell": {"a": 7.597, "b": 8.283, "c": 13.337, "beta": 123.51}, "sites": [["Na", "2a", 0, 0, 0], ["Bi", "2d", 0.5, 0, 0.5], ["In", "4e", 0.2129, 0.0878, 0.7462], ["Br", "4e", 0.1342, 0.1831, 0.4478], ["Br", "4e", 0.2644, 0.7011, 0.4404], ["Br", "4e", 0.3755, 0.0365, 0.2533]]}}, "values": {"formation_energy_eV_per_atom": -0.975, "energy_above_hull_meV_per_atom": 64, "cohesive_energy_eV_per_atom": 2.76, "band_gap_eV": 2.52, "gap_is_direct": false, "least_direct_gap_eV": 2.54, "density_g_per_cm3": 4.85, "volume_Å3_per_atom": 32.19, "magnetic_order": "none", "formation_energy_with_spin_orbit_eV_per_atom": -0.933, "band_gap_with_spin_orbit_eV": 1.78, "least_direct_gap_with_spin_orbit_eV": 1.79, "dimensions_of_bonding": 3, "is_polar": false, "nearest_neighbours_Å": {"Bi–Br": 2.86, "Na–Br": 2.9, "In–Br": 3.18}, "neighbours": {"Na": "6 Br (2 at 2.90, 2 at 2.94 and 2 at 2.96 Å) [NaBr₆ octahedron, angles 83 to 97°]", "Bi": "6 Br (2 at 2.86 and 4 at 2.87 Å) [BiBr₆ octahedron, angles 86 to 94°]", "In": "8 Br at 3.18 to 3.76 Å [1 more Br at 4.32 Å]", "Br1": "1 Bi at 2.87 Å, 1 Na at 2.96 Å and 3 In (1 at 3.26, 1 at 3.52 and 1 at 3.61 Å)", "Br2": "1 Bi at 2.87 Å, 1 Na at 2.94 Å and 3 In (1 at 3.29, 1 at 3.50 and 1 at 3.76 Å)", "Br3": "1 Bi at 2.86 Å, 1 Na at 2.90 Å and 2 In at 3.18 and 3.28 Å"}, "lowest_mixture_of_other_formulas": [{"formula": "InBr3", "space_group": "C2/m", "share_of_atoms": 0.567, "formation_energy_eV_per_atom": -1.007, "structure_is_from": "the Materials Project"}, {"formula": "NaBr", "space_group": "Fm-3m", "share_of_atoms": 0.2, "formation_energy_eV_per_atom": -1.8, "structure_is_from": "the Materials Project"}, {"formula": "In7Br9", "space_group": "Pa-3", "share_of_atoms": 0.133, "formation_energy_eV_per_atom": -0.812, "structure_is_from": "the Materials Project"}, {"formula": "Bi", "share_of_atoms": 0.1}], "energy_above_that_mixture_meV_per_atom": 64}, "notes_on_the_results": {"notes": ["Through its 6 Br, Na shares faces with 2 In, edges with 4 In, and corners with 6 Bi and 2 In. Through its 6 Br, Bi shares faces with 2 In, edges with 4 In, and corners with 6 Na and 2 In. Through its 8 Br, In shares faces with 1 Na and 1 Bi, edges with 2 Na, 2 Bi and 4 In, and corners with 1 Na, 1 Bi and 6 In.", "No moments survive from a start with parallel spins.", "The band gap is indirect, from a point near k = (0.27, 0, −0.24) to the zone-boundary point k = (0.5, 0, 0). The least direct gap lies at the zone-boundary point k = (0.5, 0, 0). Here k is in the reciprocal axes of the conventional cell."], "on_the_method": {"known_error": "On compounds with a large volume per atom in our tests, it missed measured formation enthalpies by 0.06 eV per atom and volumes by 1.7% on average. Its competing phases and elements may have used any of our builds. Put on one zero, their energies agreed within 0.13 meV per atom in nine of ten, but about one magnetic run in fifty ended in another state."}}, "run_times": {"relaxation_and_ground_state": ["The learned potential PET-MAD, first guess at the structure, which DFT may not use (20 atoms): 9 s on 4 vCPUs (AMD EPYC).", "r²SCAN+rVV10 single point (20 atoms, 18 k-points, spin-polarised): 16 s on 16 vCPUs (Intel Xeon).", "r²SCAN+rVV10 single point (20 atoms, 12 k-points): 17 s on 4 vCPUs (Intel Xeon).", "r²SCAN+rVV10 relaxation, 2 runs (20 atoms): 20 s (72 k-points, 2 steps) and 24 s (18 k-points, 6 steps) on 16 vCPUs.", "r²SCAN+rVV10 single point with band energies, 3 runs (20 atoms, 24 k-points): from 6 s (bands at 10 k-points) to 21 s (bands at 27 k-points) on 16 vCPUs, summing to 41 s.", "r²SCAN+rVV10+SOC single point with band energies, 2 runs (20 atoms, 12 k-points): 24 s (bands at 14 k-points) and 52 s (with a search for the band edges over many further k-points) on 16 vCPUs (Intel Xeon).", "Together these used 49 vCPU-minutes."]}}